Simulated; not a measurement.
{"material": "amorphous SiO₂/largely crystalline HfO₂ with an oxide layer of 50% Na and 50% Zr", "family": "dipole layers between amorphous silica and largely crystalline hafnia", "design": {"dopant": "Zr", "codopant": "Na", "share": 50}, "added_cations_1e14_per_cm2": {"Na": 3.63, "Zr": 3.63}, "method": "Learned potentials made this structure. NEP89 quenched the two films, and PET-MAD relaxed them, and then, with every mass set to 25 u, melted the middle of the stack at 5000 K, held it at 3200 K for 4.5 ps, cooled it to 1400 K in 9 ps and then to 100 K, and relaxed it. r²SCAN at 500 eV (PAW, Γ point, dipole correction) then relaxed it for up to 12 steps, towards 0.12 eV/Å. Atoms tagged 0 stayed where the potentials put them, and those tagged 2 moved as one body. The undoped stacks' and crystalline oxides' values were calculated beforehand in the DFT code, with the same PAW files. A threshold shift is the vacuum step of a blank, which is the same stack with a layer of HfO₂, less this stack's.", "check_against_measurements": "This method missed its check: for six elements, differences between mean shifts were 0.32 V off, where 0.25 was allowed and predicting no change gives 0.44. That supports a large change's direction, and not its size. The other quantities are unchecked. No measured shift was compared for Na. No measured shift was compared for Zr.", "limits": "There is no silicon channel, gate metal or fixed charge, and the layer was put at the interface by hand. The potentials have no explicit long-range electrostatics. PET-MAD's energies favour large dipoles more than r²SCAN's do, so it probably exaggerates differences between layers. The slab's free faces can set its gap. The melt's height is fixed by an assumed volume for each oxide, which the added thickness mostly repeats.", "note": "This is one small glass. Its step scatters from glass to glass by 0.6 to 1.2 V, depending on the layer, so only the mean of many is a prediction. A state's shares are as the DFT code divides it among the atoms, and another division would give other shares.", "zero_of_the_shifts": "The blank only adds HfO₂ to HfO₂, which should shift nothing, yet its vacuum step lies 0.26 ± 0.05 V from that of the stack with no layer, for an unknown cause. So the zero of these shifts is unsure by about that much, and those from the blank were mostly more negative than the measured ones.", "threshold_shift_of_all_cells_V": {"mean": -0.966, "standard_error": 0.083, "cells": 127, "mean_from_the_stack_with_no_layer": -0.701}, "r2SCAN": {"vacuum_step_hafnia_less_silica_eV": 0.678, "slab_gap_eV": 3.747, "highest_filled_state_shares": {"O": 0.95, "Si": 0.0, "Hf": 0.05, "Na": 0.0, "Zr": 0.0}, "lowest_empty_state_shares": {"O": 0.7, "Si": 0.18, "Hf": 0.0, "Na": 0.1, "Zr": 0.01}, "threshold_shift_V": -2.455, "largest_force_left_eV_per_angstrom": 0.103, "dopants": {"Na": {"effective_coordination_number": 4.46, "oxygen_bond_angstrom": 2.359, "share_of_its_oxygens_on_Si": 0.8, "share_of_its_oxygens_on_Hf": 0.35}, "Zr": {"effective_coordination_number": 4.33, "oxygen_bond_angstrom": 2.027, "share_of_its_oxygens_on_Si": 0.47, "share_of_its_oxygens_on_Hf": 0.53}}, "Si_O_Si_bridges": 40, "oxygens_on_one_Si": 16, "O_O_bonds": 0}, "structure_from_the_learned_potentials": {"cell_angstrom": [10.5, 10.5, 29.0], "elements": "O O Si O Si Si Si O O O O Si O O O O O O O Si O Si O Si O Si Si O O Si O Si O O O O O Si O O Si O Si Si O O Si O O O O Si Si O O O Si O Si O O O O O O O O Si O Si Si O O O O O Hf O O Hf Hf Hf O O Hf O O O O O Hf O O Hf Hf Hf Hf O O O O O Hf O Hf O O O Hf O O O O O O O Hf Hf Hf Hf Hf O Hf Hf O O O O O O Hf O O Hf O O O Hf O O Hf O O O Na Zr Na O O O Na O O O Zr O O O Na Zr Zr O", "tags": "101011100100100101101010100100100100001110111010000001001110011101100010112121111111211222211212121111211221211222221111112121111111211112211111111111111111111111", "positions_angstrom": [[3.47, 1.265, 10.042], [4.858, 1.587, 7.701], [4.888, 6.744, 9.638], [4.294, 5.002, 6.779], [4.15, 0.889, 11.513], [6.305, 3.259, 12.106], [2.488, 9.165, 16.156], [9.667, 4.363, 6.184], [8.791, 8.791, 8.327], [5.267, 2.004, 11.897], [9.619, 6.216, 7.847], [8.195, 3.984, 6.804], [3.896, 5.836, 10.516], [8.882, 0.385, 5.232], [7.023, 5.058, 6.448], [9.221, 0.411, 9.828], [2.601, 3.229, 5.968], [7.212, 3.176, 13.418], [9.767, 2.842, 10.41], [2.325, 1.642, 6.068], [0.71, 5.503, 11.898], [7.65, 1.052, 6.078], [2.259, 10.373, 15.098], [9.894, 7.629, 8.583], [5.621, 7.65, 10.77], [5.708, 5.776, 7.036], [1.197, 8.036, 6.308], [1.881, 2.557, 17.073], [0.794, 8.129, 7.905], [0.125, 5.529, 6.753], [5.058, 10.093, 11.084], [8.999, 10.402, 8.333], [2.305, 1.253, 7.672], [5.496, 4.627, 12.125], [0.942, 1.291, 5.326], [7.701, 0.554, 7.63], [5.988, 5.991, 8.624], [3.509, 1.893, 8.578], [5.607, 8.885, 13.377], [9.261, 7.151, 12.39], [4.016, 5.268, 12.059], [0.524, 9.231, 5.455], [5.969, 8.909, 11.754], [6.01, 9.9, 14.704], [0.769, 0.871, 11.432], [8.339, 3.732, 8.401], [1.457, 4.431, 12.888], [3.242, 3.494, 8.588], [4.696, 9.592, 7.144], [5.389, 7.23, 6.374], [7.774, 2.646, 6.025], [4.857, 0.524, 6.443], [4.173, 8.086, 7.052], [8.875, 5.279, 10.548], [3.883, 7.493, 8.546], [3.593, 0.827, 5.459], [8.538, 3.808, 10.014], [6.105, 9.287, 16.184], [9.935, 6.281, 11.278], [1.544, 5.079, 7.413], [6.196, 0.616, 5.545], [3.036, 0.423, 12.527], [7.188, 3.2, 10.704], [10.336, 7.375, 10.104], [0.556, 6.672, 5.687], [7.505, 9.263, 11.587], [2.873, 4.109, 12.149], [10.387, 0.167, 5.812], [2.803, 8.039, 6.191], [2.924, 4.26, 7.183], [9.796, 1.37, 11.109], [10.269, 0.291, 7.423], [4.928, 2.698, 20.601], [8.523, 0.983, 20.936], [6.023, 4.486, 21.944], [7.59, 2.114, 16.296], [1.748, 6.232, 22.921], [4.987, 6.205, 20.407], [0.436, 0.65, 19.318], [1.801, 6.3, 18.965], [0.8, 3.363, 15.46], [1.238, 0.922, 13.508], [4.978, 0.628, 14.728], [8.416, 8.114, 20.891], [9.434, 0.983, 22.699], [7.432, 2.702, 19.209], [2.949, 0.958, 19.236], [6.022, 0.985, 21.951], [8.22, 2.733, 23.045], [3.078, 7.984, 22.882], [6.911, 6.238, 21.326], [8.293, 7.72, 14.654], [5.111, 1.312, 17.594], [1.749, 9.729, 22.924], [3.993, 7.964, 21.028], [6.912, 2.734, 21.326], [1.561, 2.459, 19.073], [8.218, 6.228, 23.041], [7.04, 10.405, 19.287], [10.018, 2.842, 18.61], [0.052, 9.724, 13.66], [10.3, 5.739, 18.868], [9.435, 4.484, 22.686], [1.218, 8.888, 17.105], [5.529, 9.806, 18.038], [3.074, 0.981, 22.872], [10.497, 2.725, 21.982], [3.484, 9.905, 17.251], [6.912, 9.735, 21.329], [8.467, 4.394, 20.919], [2.525, 6.288, 21.042], [8.217, 9.729, 23.052], [10.496, 6.231, 21.985], [10.496, 9.729, 21.994], [6.021, 7.985, 21.953], [0.709, 4.478, 23.758], [3.916, 4.433, 20.889], [3.969, 0.984, 21.066], [5.894, 6.081, 18.135], [8.776, 4.4, 18.883], [3.643, 1.526, 15.967], [10.228, 1.663, 15.038], [9.434, 7.984, 22.694], [9.24, 7.759, 18.992], [3.076, 4.485, 22.87], [3.094, 7.942, 19.157], [9.644, 4.614, 15.538], [2.493, 9.676, 21.061], [5.547, 6.142, 16.121], [8.792, 7.095, 17.134], [6.032, 3.022, 17.359], [4.916, 9.744, 20.417], [0.708, 0.984, 23.768], [8.897, 0.947, 18.964], [1.798, 4.95, 14.444], [3.845, 6.295, 13.275], [5.076, 4.362, 18.612], [1.747, 2.73, 22.919], [0.707, 7.978, 23.766], [7.594, 6.195, 19.396], [1.862, 9.637, 18.985], [2.366, 4.378, 19.402], [0.606, 8.051, 19.558], [2.448, 2.619, 21.068], [9.678, 9.084, 16.105], [8.208, 6.016, 15.696], [1.55, 10.19, 9.637], [0.531, 3.137, 13.18], [8.814, 1.16, 12.35], [3.122, 7.904, 15.381], [7.022, 0.807, 10.545], [5.756, 7.967, 18.588], [4.61, 3.315, 15.961], [2.587, 5.898, 17.133], [8.824, 8.933, 13.163], [9.151, 9.595, 18.225], [7.436, 4.743, 17.32], [7.546, 10.396, 14.315], [3.232, 8.592, 13.275], [8.273, 1.825, 14.484], [3.612, 5.946, 15.448], [2.384, 2.296, 14.58]]}, "structure_after_r2SCAN": {"cell_angstrom": [10.5, 10.5, 29.0], "elements": "O O Si O Si Si Si O O O O Si O O O O O O O Si O Si O Si O Si Si O O Si O Si O O O O O Si O O Si O Si Si O O Si O O O O Si Si O O O Si O Si O O O O O O O O Si O Si Si O O O O O Hf O O Hf Hf Hf O O Hf O O O O O Hf O O Hf Hf Hf Hf O O O O O Hf O Hf O O O Hf O O O O O O O Hf Hf Hf Hf Hf O Hf Hf O O O O O O Hf O O Hf O O O Hf O O Hf O O O Na Zr Na O O O Na O O O Zr O O O Na Zr Zr O", "tags": "101011100100100101101010100100100100001110111010000001001110011101100010112121111111211222211212121111211221211222221111112121111111211112211111111111111111111111", "positions_angstrom": [[3.489, 1.228, 10.011], [4.858, 1.587, 7.701], [4.836, 6.657, 9.602], [4.294, 5.002, 6.779], [4.153, 0.783, 11.468], [6.271, 3.169, 12.126], [2.285, 8.967, 15.891], [9.667, 4.363, 6.184], [8.791, 8.791, 8.327], [5.25, 1.907, 11.886], [9.619, 6.216, 7.847], [8.195, 3.984, 6.804], [3.861, 5.644, 10.354], [8.882, 0.385, 5.232], [7.023, 5.058, 6.448], [9.125, 0.406, 9.822], [2.601, 3.229, 5.968], [7.106, 3.084, 13.49], [9.77, 2.813, 10.339], [2.325, 1.642, 6.068], [0.795, 5.262, 11.56], [7.65, 1.052, 6.078], [2.172, 10.183, 14.828], [9.894, 7.629, 8.583], [5.492, 7.529, 10.771], [5.708, 5.776, 7.036], [1.197, 8.036, 6.308], [1.754, 2.344, 16.824], [0.794, 8.129, 7.905], [0.125, 5.529, 6.753], [5.115, 10.04, 10.978], [8.999, 10.402, 8.333], [2.305, 1.253, 7.672], [5.463, 4.543, 12.077], [0.942, 1.291, 5.326], [7.701, 0.554, 7.63], [5.988, 5.991, 8.624], [3.509, 1.893, 8.578], [5.549, 8.748, 13.241], [9.524, 6.924, 12.482], [3.951, 5.088, 11.898], [0.524, 9.231, 5.455], [5.939, 8.8, 11.657], [5.947, 9.748, 14.559], [0.698, 0.724, 11.299], [8.339, 3.732, 8.401], [1.423, 4.187, 12.628], [3.242, 3.494, 8.588], [4.696, 9.592, 7.144], [5.389, 7.23, 6.374], [7.774, 2.646, 6.025], [4.857, 0.524, 6.443], [4.173, 8.086, 7.052], [8.816, 5.253, 10.536], [3.883, 7.493, 8.546], [3.593, 0.827, 5.459], [8.515, 3.768, 10.016], [5.957, 9.089, 16.006], [10.0, 6.152, 11.208], [1.544, 5.079, 7.413], [6.196, 0.616, 5.545], [2.977, 0.215, 12.344], [7.192, 3.138, 10.738], [10.305, 7.348, 10.102], [0.556, 6.672, 5.687], [7.498, 9.052, 11.451], [2.886, 3.856, 11.976], [10.387, 0.167, 5.812], [2.803, 8.039, 6.191], [2.924, 4.26, 7.183], [9.758, 1.356, 11.07], [10.269, 0.291, 7.423], [4.661, 2.431, 20.28], [8.291, 0.755, 20.587], [5.754, 4.222, 21.62], [7.63, 1.648, 16.375], [1.479, 5.968, 22.597], [4.725, 5.937, 20.067], [0.148, 0.382, 18.897], [1.546, 6.029, 18.664], [0.725, 3.21, 15.258], [1.121, 0.736, 13.353], [4.905, 0.462, 14.519], [8.138, 7.838, 20.564], [9.164, 0.72, 22.375], [7.172, 2.489, 18.938], [2.673, 0.696, 18.938], [5.752, 0.722, 21.627], [7.95, 2.47, 22.721], [2.809, 7.72, 22.558], [6.642, 5.974, 21.002], [7.969, 7.457, 14.399], [4.889, 1.064, 17.373], [1.48, 9.466, 22.6], [3.722, 7.694, 20.709], [6.643, 2.471, 21.002], [1.302, 2.199, 18.793], [7.948, 5.964, 22.717], [6.772, 10.196, 19.011], [9.796, 2.623, 18.309], [-0.111, 9.566, 13.561], [10.066, 5.467, 18.602], [9.166, 4.22, 22.362], [0.975, 8.706, 16.772], [5.263, 9.537, 17.837], [2.805, 0.718, 22.548], [10.228, 2.462, 21.658], [3.271, 9.667, 16.996], [6.643, 9.472, 21.005], [8.208, 4.152, 20.603], [2.265, 6.031, 20.723], [7.948, 9.466, 22.728], [10.227, 5.967, 21.661], [10.226, 9.466, 21.67], [5.752, 7.722, 21.629], [0.44, 4.215, 23.434], [3.662, 4.166, 20.588], [3.706, 0.725, 20.757], [5.65, 5.828, 17.846], [8.551, 4.154, 18.586], [3.513, 1.312, 15.752], [10.192, 1.486, 14.868], [9.165, 7.72, 22.37], [8.968, 7.489, 18.676], [2.807, 4.222, 22.546], [2.843, 7.669, 18.814], [9.404, 4.223, 15.227], [2.226, 9.398, 20.739], [5.296, 5.94, 15.852], [8.642, 6.735, 16.803], [5.866, 2.742, 17.17], [4.64, 9.481, 20.081], [0.439, 0.72, 23.444], [8.596, 0.71, 18.543], [1.661, 4.763, 14.167], [3.668, 6.156, 13.041], [4.872, 4.088, 18.319], [1.478, 2.467, 22.595], [0.438, 7.714, 23.442], [7.351, 5.911, 19.065], [1.582, 9.395, 18.692], [2.138, 4.123, 19.084], [0.333, 7.8, 19.221], [2.19, 2.362, 20.754], [9.437, 8.823, 15.88], [7.996, 5.684, 15.38], [1.68, 10.105, 9.674], [0.457, 2.932, 12.912], [8.759, 1.181, 12.299], [2.919, 7.71, 15.126], [7.039, 0.729, 10.639], [5.607, 7.707, 18.355], [4.539, 3.04, 15.692], [2.272, 5.607, 16.797], [8.732, 8.671, 13.058], [8.82, 9.299, 17.913], [7.193, 4.47, 16.973], [7.491, 10.244, 14.185], [3.189, 8.454, 13.073], [8.236, 1.678, 14.472], [3.393, 5.777, 15.181], [2.273, 2.134, 14.352]]}, "run_times": ["melt and quench of 2 cells with the learned potential PET-MAD, 64 runs (162 atoms): 2,088 to 6,656 s each on 4 vCPUs (AMD EPYC, Intel Xeon).", "r²SCAN relaxation, 127 runs (162 atoms): 109 to 982 s each on 16 vCPUs (AMD EPYC, Intel Xeon).", "HSE06 single point, 4 runs (162 atoms): 477 to 1,001 s each on 16 vCPUs (AMD EPYC, Intel Xeon)."]}